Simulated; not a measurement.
{"formula": "BiScSe", "space_group": "P4/nmm", "property": "relaxed structure and formation energy", "method": {"name": "r²SCAN+rVV10", "program": "our DFT code", "known_error": "On compounds with a large volume per atom in our tests, it missed measured formation enthalpies by 0.06 eV per atom and volumes by 1.7% on average. Its competing phases and elements may have used any of our builds. Put on one zero, their energies agreed within 0.13 meV per atom in nine of ten, but about one magnetic run in fifty ended in another state."}, "notes": ["A learned potential took the relaxation's first steps, and DFT finished it. No distortion of lower symmetry was looked for, except any that an order of spins or orbitals brings, so the crystal may be unstable against one.", "The values with spin–orbit coupling rest on a further run, with no atom moved. All the others leave it out. In our tests on six compounds, our DFT code and VASP differed by 0.01 eV per atom on average in the coupling's effect on the formation energy.", "The hull is built from a list of measured and predicted phases of these elements, in the same method. Most of those were relaxed by a learned potential and then loosely by DFT, which in a few left the potential's cell as it was.", "In our tests the cohesive energies of 22 transition metals missed by 0.4 eV per atom on average, and a compound carries its elements' errors in proportion.", "Without spin–orbit coupling, which lowers free atoms of Tl, Pb, Bi and Po, the cohesive energy is too high.", "The states at the Fermi level are averaged over about 0.1 eV.", "Our list of phases has no other structure of this formula, so none was compared."], "values": {"formation_energy_eV_per_atom": -1.187, "energy_above_hull_meV_per_atom": 112, "cohesive_energy_eV_per_atom": 4.34, "band_gap_eV": 0.0, "states_at_fermi_level_per_eV_per_atom": 0.46, "unenhanced_sommerfeld_coefficient_mJ_per_K2_per_mol_of_atoms": 1.09, "density_g_per_cm3": 7.31, "volume_Å3_per_atom": 25.2, "magnetic_order": "none", "formation_energy_with_spin_orbit_eV_per_atom": -1.175, "band_gap_with_spin_orbit_eV": 0.0, "states_at_fermi_level_with_spin_orbit_per_eV_per_atom": 0.48, "dimensions_of_bonding": 3, "is_polar": false, "nearest_neighbours_Å": {"Sc–Se": 2.7, "Bi–Bi": 3.08}, "neighbours": {"Bi": "4 Bi at 3.08 Å and 1 Sc at 3.11 Å", "Sc": "5 Se (1 at 2.70 and 4 at 2.74 Å), 1 Bi at 3.11 Å and 4 Sc at 3.69 Å", "Se": "5 Sc (1 at 2.70 and 4 at 2.74 Å) [SeSc₅ square pyramid]"}, "lowest_mixture_of_other_formulas": [{"formula": "Sc3Se4", "space_group": "C2/m", "share_of_atoms": 0.583, "formation_energy_eV_per_atom": -1.98, "structure_is_by_analogy": true}, {"formula": "Bi", "share_of_atoms": 0.25}, {"formula": "ScBi", "space_group": "P6_3/mmc", "share_of_atoms": 0.167, "formation_energy_eV_per_atom": -0.864, "structure_is_from": "our own calculations"}], "energy_above_that_mixture_meV_per_atom": 112}, "structure": {"origin_choice": 2, "cell": {"a": 3.868, "c": 10.109}, "sites": [["Bi", "2c", 0.25, 0.25, 0.07], ["Sc", "2c", 0.25, 0.25, 0.3774], ["Se", "2c", 0.25, 0.25, 0.6441]], "relaxed_in": "r²SCAN+rVV10", "before_relaxation": {"source": "a calculated one from the Alexandria database", "space_group": "P4/nmm", "origin_choice": 2, "cell": {"a": 3.879, "c": 10.291}, "sites": [["Bi", "2c", 0.25, 0.25, 0.0728], ["Sc", "2c", 0.25, 0.25, 0.3828], ["Se", "2c", 0.25, 0.25, 0.6461]]}}, "notes_on_the_results": {"notes": ["Through its 5 Se, Sc shares edges with 8 Sc, and corners with 4 Sc (Sc–Se–Sc 171°). That count leaves out Bi.", "The formation energy is relative to rhombohedral Bi, hcp Sc (ferromagnetic in r²SCAN+rVV10, unlike the real metal; the moments lower that metal by about 40 meV per Sc atom) and trigonal Se.", "No lower state came from starting with parallel or opposed spins."]}, "run_times": {"relaxation_and_ground_state": ["The learned potential PET-MAD, first guess at the structure, which DFT may not use (6 atoms): 11 s on 4 vCPUs (Intel Xeon).", "Our DFT code, r²SCAN+rVV10 single point, 11 runs: from 8 s (6 atoms, 256 k-points, light settings) to 66 s (12 atoms, 128 k-points, spin-polarised, light settings) on 4 vCPUs, summing to 3.6 min.", "Our DFT code, r²SCAN+rVV10 relaxation, 2 runs (6 atoms): 13 s (256 k-points, 6 steps) and 38 s (588 k-points, 5 steps) on 4 vCPUs.", "Our DFT code, r²SCAN+rVV10 single point with band energies (6 atoms, 294 k-points, bands at 156 k-points): 8 s on 4 vCPUs (AMD EPYC 9R45).", "Our DFT code, r²SCAN+rVV10 single point with density of states (6 atoms, 128 k-points, 1,024-point k-mesh for the density of states): 21 s on 4 vCPUs (Intel Xeon Platinum 8175M).", "Our DFT code, r²SCAN+rVV10+SOC single point with density of states (6 atoms, 128 k-points, 1,024-point k-mesh for the density of states): 3 s on one H100 GPU.", "Together these used 21 vCPU-minutes and 3 s of an H100."]}}